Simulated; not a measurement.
{"film": "amorphous InGaZnO₄ of low density (5.53 g/cm³)", "defect": "one added H", "method": "Plane-wave PAW DFT in VASP 6.6.1, with the potentials In_d, Ga_d_GW, Zn, O and H, at 450 eV, in a periodic amorphous cell of about 72 metal atoms, made self-consistent at the one k-point (¼, ¼, ¼). Each run begins with a rough one in PBEsol, which in a charged cell gives a BRMIX warning, as it starts from neutral atoms. Every run is a single point at a structure that r²SCAN relaxed in our DFT code, in a cell that a learned potential had quenched. A defect's structure is a minimum from a search about one site. It needn't be the lowest there, nor its charge the stable one. The cell has one defect for about 100 O, and a uniform background cancels any charge. Its O are matched to the perfect film's by the least movement, which also names any vacant site, and a distance from the defect is from the nearest of that site and its H. r²SCAN and LAK are meta-GGAs, and HSE06 is a screened hybrid. A hyperfine coupling, as ESR or ENDOR sees it, is between the cell's one unpaired electron and a nucleus, with the atoms at rest, scalar relativity and no spin–orbit coupling. It has an isotropic (Fermi contact) part and a dipolar one, and its principal values include both. The core's polarisation is included for O, and left out for the metals. The nuclear g-factors are 5.586 for ¹H, −0.758 for ¹⁷O, 1.231 for ¹¹⁵In, 1.344 for ⁶⁹Ga and 0.350 for ⁶⁷Zn, from PySCF's table. An atom's spin is that within its own sphere, so the atoms' spins add up to less than one, and H's small sphere holds only about 37% of a neutral H atom's. The spread is the share of the atoms over which the spin lies, by the participation ratio of their spins' sizes. The pattern's standard deviation is that in field of all the ESR lines together, resolved splittings included, from the couplings of all the cell's In, Ga and H, taken as those isotopes, over all directions, at a g of 2 and in a much greater field. It isn't one line's width, and where one nucleus gives most of it, ESR may see separate lines. In, Ga and Zn count as bonded to O within 2.65, 2.35 and 2.5 Å, and to H within 2.45, 2.2 and 2.25, and H to O within 1.3.", "film's_making": "The film is modelled by 8 cubic, periodic and stoichiometric cells of 168 atoms, with no surface and no hydrogen of their own. A learned potential cooled each from a melt, at 10 K/ps from 1,900 to 700 K, in a swollen box that it then released, which left it less dense, with wider voids. r²SCAN relaxed the cells to zero pressure, though a cube keeps a shear stress of about 1 GPa, and aged them: it put a vacancy (neutral, and +2) or a proton at each O, or a hydride beside each metal atom, relaxed, undid that and relaxed again, and kept any form that was over 0.04 eV lower with no O–O or metal–metal bond. A wider search can still find lower ones. A sputtered or ALD film isn't made so, and its structure may differ.", "known_errors": "Such a form is almost never the stable one, and many sites have none. Of about 2,100, 99% lay over the mean of the two neighbouring charges in HSE06, and a neutral H atom by 1.7 to 3.2 eV. In eight small radicals in r²SCAN, each element's largest principal values were on average within 3% of those of PySCF with all electrons. In another, whose spin lies in a p orbital of O, r²SCAN's isotropic part there was 50% too large, and HSE06's 4%. At a Zn with spin in its d shell, the core's term that is left out can exceed the isotropic coupling. In six defects' cells in r²SCAN, four k-points moved the largest isotropic coupling by at most 3%, though in three the gap closed, so a larger cell, which wasn't tried, might not hold the electron so. LAK's and HSE06's values are at r²SCAN's structure, and would differ at their own. No second code has repeated a film.", "lab_check": "Against the largest principal values at ten nuclei, of interstitial Zn in ZnSe, H in CaF₂, muonium in MgO and the radicals ZnH, GaO and InO, HSE06's median miss was 5%, with eight within 30%, which passes our bars of 15% and three quarters. r²SCAN's was 5%, and LAK's 6%. But the only Ga and In among them, in GaO and InO, were 46 and 68% too small in HSE06, 30 and 44% in r²SCAN, and 10 and 12% in LAK. We found no measured coupling of a vacancy, or in a film.", "series": "Hyperfine couplings: added H atoms in amorphous InGaZnO₄ of low density (5.53 g/cm³)", "cell": {"name": "cell 7, site 120", "atoms_with_no_defect": "In24 Ga24 Zn24 O96", "side_Å": 13.14, "film's_density_g/cm³": 5.53}, "charge": "0", "hydrogen_is": "H on metal", "electrons": "one fewer than O²⁻, OH⁻, H⁻ and H₂ need, as with a neutral H atom or a hole on O", "spin's_spread": {"r²SCAN": 0.018, "LAK": 0.018, "HSE06": 0.016}, "atom_with_the_most_spin_in_its_sphere": {"r²SCAN": "O 131", "LAK": "O 131", "HSE06": "O 131"}, "nuclei,_which_are_any_H_and_the_atoms_with_the_most_spin_or_contact_density": [{"nucleus": "¹H of atom 168", "neighbours_(and_how_many_O_each_metal_has)": "In at 2.11 Å (5 O); nearest O at 1.98 and 2.65 Å", "spin_in_s,_p_and_d": {"r²SCAN": "0.256 0.001 0.000", "LAK": "0.255 0.001 0.000", "HSE06": "0.256 0.001 0.000"}, "isotropic_coupling_MHz": {"HSE06": 970}, "principal_values_MHz": {"HSE06": [965, 969, 975]}}, {"nucleus": "¹⁷O of atom 131", "neighbours_(and_how_many_O_each_metal_has)": "Zn at 1.97 Å (4 O), In at 2.02 Å (5 O), In at 2.11 Å (5 O); H at 1.98 Å", "from_the_defect_Å": 1.98, "in_the_perfect_film": "Zn at 1.96 Å (4 O), In at 2.01 Å (5 O), In at 2.07 Å (5 O)", "moved_from_there_Å": 0.23, "spin_in_s,_p_and_d": {"r²SCAN": "0.009 0.264 0.000", "LAK": "0.010 0.284 0.000", "HSE06": "0.009 0.272 0.000"}, "isotropic_coupling_MHz": {"HSE06": -60}, "principal_values_MHz": {"HSE06": [-7, -8, -165]}}, {"nucleus": "¹⁷O of atom 141", "neighbours_(and_how_many_O_each_metal_has)": "In at 2.06 Å (5 O), In at 2.08 Å (5 O), In at 2.11 Å (5 O)", "from_the_defect_Å": 2.65, "in_the_perfect_film": "In at 2.04 Å (5 O), In at 2.07 Å (5 O), In at 2.13 Å (5 O)", "moved_from_there_Å": 0.36, "spin_in_s,_p_and_d": {"r²SCAN": "0.001 0.022 0.000", "LAK": "0.001 0.022 0.000", "HSE06": "0.001 0.019 0.000"}, "isotropic_coupling_MHz": {"HSE06": -2.9}, "principal_values_MHz": {"HSE06": [1.4, 1.4, -11.5]}}, {"nucleus": "¹¹⁵In of atom 21", "neighbours": "O at 2.02, 2.11, 2.12, 2.13 and 2.21 Å; nearest metal Ga at 3.01 Å", "from_the_defect_Å": 2.69, "in_the_perfect_film": "O at 2.01, 2.12, 2.13, 2.14 and 2.21 Å; nearest metal Ga at 3.01 Å", "moved_from_there_Å": 0.14, "spin_in_s,_p_and_d": {"r²SCAN": "-0.004 -0.005 -0.001", "LAK": "-0.005 -0.006 -0.001", "HSE06": "-0.004 -0.005 -0.001"}, "isotropic_coupling_MHz": {"HSE06": -98}, "principal_values_MHz": {"HSE06": [-95, -95, -102]}}, {"nucleus": "⁶⁷Zn of atom 60", "neighbours": "O at 1.93, 1.95, 1.97 and 2.01 Å; nearest metal In at 3.11 Å", "from_the_defect_Å": 2.96, "in_the_perfect_film": "O at 1.94, 1.96, 1.97 and 2.02 Å; nearest metal In at 3.08 Å", "moved_from_there_Å": 0.07, "spin_in_s,_p_and_d": {"r²SCAN": "-0.002 -0.002 0.003", "LAK": "-0.002 -0.003 0.003", "HSE06": "-0.002 -0.002 0.002"}, "isotropic_coupling_MHz": {"HSE06": -7.1}, "principal_values_MHz": {"HSE06": [-6.7, -7.1, -7.6]}}, {"nucleus": "¹¹⁵In of atom 17", "neighbours": "O at 2.04, 2.06, 2.11, 2.23 and 2.29 Å; nearest metal In at 3.19 Å", "from_the_defect_Å": 2.81, "in_the_perfect_film": "O at 2.04, 2.04, 2.10, 2.30 and 2.30 Å; nearest metal Ga at 3.25 Å", "moved_from_there_Å": 0.06, "spin_in_s,_p_and_d": {"r²SCAN": "-0.002 -0.001 0.002", "LAK": "-0.002 -0.002 0.002", "HSE06": "-0.002 -0.001 0.002"}, "isotropic_coupling_MHz": {"HSE06": -49.8}, "principal_values_MHz": {"HSE06": [-46.9, -51.1, -51.4]}}, {"nucleus": "¹¹⁵In of atom 5", "neighbours": "O at 2.06, 2.06, 2.11, 2.13 and 2.23 Å; H at 2.11 Å; nearest metal Zn at 3.11 Å", "from_the_defect_Å": 2.11, "in_the_perfect_film": "O at 2.07, 2.07, 2.07, 2.14 and 2.21 Å; nearest metal Zn at 3.08 Å", "moved_from_there_Å": 0.11, "spin_in_s,_p_and_d": {"r²SCAN": "-0.009 -0.002 0.011", "LAK": "-0.009 -0.004 0.011", "HSE06": "-0.009 -0.001 0.011"}, "isotropic_coupling_MHz": {"HSE06": -247}, "principal_values_MHz": {"HSE06": [-223, -257, -262]}}], "ESR_pattern's_standard_deviation_mT": {"whole": {"r²SCAN": 34.1, "LAK": 33.7, "HSE06": 32.8}, "without_the_nucleus_that_adds_most": {"r²SCAN": 21.4, "LAK": 22.1, "HSE06": 20.7}}, "run_times": ["r²SCAN single point with spin, and hyperfine couplings, in VASP (169 atoms): 1,591 s on 16 vCPUs (AMD EPYC).", "LAK single point with spin, and hyperfine couplings, in VASP (169 atoms): 3,227 s on 16 vCPUs (Intel Xeon).", "HSE06 single point with spin, and hyperfine couplings, in VASP (169 atoms): 3,331 s on 32 vCPUs (AMD EPYC)."]}